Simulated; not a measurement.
{"formula": "EuRu2Ge2", "space_group": "I4/mmm", "property": "relaxed structure and formation energy", "method": {"name": "r²SCAN", "program": "dft", "known_error": "On alloys and other crystals with few anions or none in our tests, it missed measured formation enthalpies by 0.05 eV per atom and volumes by 1.5% on average. Its competing phases and elements may have used one too. Put on one zero, their energies agreed within 0.13 meV per atom in nine of ten, but about one magnetic run in fifty ended in another state."}, "notes": ["A learned potential took the relaxation's first steps, and DFT finished it. No distortion of lower symmetry was looked for, except any that an order of spins or orbitals brings, so the crystal may be unstable against one.", "The hull is built from a list of measured and predicted phases of these elements, in the same method. Most of those were relaxed by a learned potential and then loosely by DFT, which in a few left the potential's cell as it was.", "In our tests the cohesive energies of 22 transition metals missed by 0.4 eV per atom on average, and a compound carries its elements' errors in proportion.", "The states at the Fermi level are averaged over about 0.1 eV.", "r²SCAN puts Eu's filled 4f levels too high, which narrows the gap of a compound of divalent Eu or closes it, and its volume can be 5% too small.", "r²SCAN can choose the wrong magnetic order in a metal."], "values": {"formation_energy_eV_per_atom": -0.607, "energy_above_hull_meV_per_atom": 0, "cohesive_energy_eV_per_atom": 5.11, "band_gap_eV": 0.0, "states_at_fermi_level_per_eV_per_atom": 0.73, "unenhanced_sommerfeld_coefficient_mJ_per_K2_per_mol_of_atoms": 1.73, "density_g_per_cm3": 8.96, "volume_Å3_per_atom": 18.51, "magnetic_order": "ferromagnetic", "kind_of_order_is_decided_in_this_method": true, "net_moment_μB_per_formula_unit": 6.94, "dimensions_of_bonding": 3, "is_polar": false, "nearest_neighbours_Å": {"Ru–Ge": 2.43, "Eu–Ru": 3.31}, "neighbours": {"Eu": "8 Ru at 3.31 Å and 8 Ge at 3.33 Å [2 more Ge at 3.67 Å]", "Ru": "4 Ge at 2.43 Å, 4 Ru at 3.03 Å and 4 Eu at 3.31 Å", "Ge": "4 Ru at 2.43 Å, 1 Ge at 2.76 Å and 4 Eu at 3.33 Å [1 more Eu at 3.67 Å]"}, "lowest_mixture_of_other_formulas": [{"formula": "Eu2Ru3Ge5", "space_group": "Ibam", "share_of_atoms": 0.667, "formation_energy_eV_per_atom": -0.554, "structure_is_by_analogy": true}, {"formula": "EuRuGe", "space_group": "P4/nmm", "share_of_atoms": 0.2, "formation_energy_eV_per_atom": -0.617, "structure_is_by_analogy": true}, {"formula": "Ru", "share_of_atoms": 0.133}], "energy_above_that_mixture_meV_per_atom": -115}, "structure": {"cell": {"a": 4.282, "c": 10.095}, "sites": [["Eu", "2a", 0, 0, 0], ["Ru", "4d", 0, 0.5, 0.25], ["Ge", "4e", 0, 0, 0.3633]], "relaxed_in": "r²SCAN", "before_relaxation": {"source": "a calculated one from the Materials Project", "space_group": "I4/mmm", "cell": {"a": 4.289, "c": 10.115}, "sites": [["Eu", "2a", 0, 0, 0], ["Ru", "4d", 0, 0.5, 0.25], ["Ge", "4e", 0, 0, 0.3628]]}}, "notes_on_the_results": {"notes": ["The formation energy is relative to distorted bcc Eu (antiferromagnetic in r²SCAN), hcp Ru and diamond Ge.", "Learned potentials relaxed some other structures of this formula and put them higher, and DFT didn't calculate them. The nearest is in space group Fddd, and is estimated to lie about 60 meV per atom higher.", "The relaxed crystal is itself among the listed phases, one from the Materials Project, and the Materials Project or the COD lists a sample in its space group."]}, "run_times": {"relaxation_and_ground_state": ["r²SCAN single point, 7 runs (spin-polarised): from 7 s (5 atoms, 128 k-points) to 25 s (10 atoms, 256 k-points, light settings) on 4 vCPUs (AMD EPYC), summing to 1.8 min.", "r²SCAN single point, 3 runs (spin-polarised): from 9 s (10 atoms, 256 k-points, light settings) to 22 s (20 atoms, 144 k-points, light settings) on 16 vCPUs (AMD EPYC), summing to 50 s.", "r²SCAN relaxation (5 atoms, 400 k-points, spin-polarised, 4 steps): 13 s on 4 vCPUs (AMD EPYC).", "r²SCAN relaxation (10 atoms, 512 k-points, spin-polarised, 4 steps): 34 s on 16 vCPUs (AMD EPYC).", "r²SCAN single point with band energies (5 atoms, 1,024 k-points, bands at 199 k-points, spin-polarised): 11 s on 16 vCPUs (AMD EPYC).", "Together these used 33 vCPU-minutes."]}}